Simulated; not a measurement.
{"formula": "La5O2NS4", "space_group": "C2/m", "property": "point defect", "of": {"defect": "C on N's site"}, "method": {"name": "HSE06 supercell at one k-point, with the atoms held where r²SCAN left them after a search in PBEsol, and corrected for its size", "program": "VASP 6.6.1, with our DFT code for the band gap and the permittivities, and pydefect 0.10.1 for the correction", "known_error": "Only two deep acceptors' levels were checked, which were 0.06 and 0.13 eV deeper than measured."}, "notes": ["Charges from +3 to −1 were calculated, in a supercell of 72 atoms whose images lie 10.0 Å apart. There, at one mean-value k-point, away from Γ, VASP relaxed 14 defect structures with PBEsol, and then, with r²SCAN, the best at each charge that the defect held. A relaxation stops, often at its first step in the second functional, once it is predicted to gain under 4 meV more in the first or 8 meV in the second, and that gain is counted. One that runs out of steps may have up to 50 meV left. The size correction (after Kumagai and Oba) uses a static permittivity of 19 to 21 by axis.", "The remaining notes are on the crystal's structure and ground state.", "The gap in r²SCAN is typically 20 to 30% too narrow, by our tests."], "caution": "Some of these results are doubtful; see the notes after them.", "values": {"host_band_gap_eV": 2.27, "stable_charges": [3, 2, 1, -1], "further_charges_may_be_stable": true, "transition_levels": [{"charges": "+3/+2", "above_valence_band_eV": 1.32, "below_conduction_band_eV": 0.95}, {"charges": "+2/+1", "above_valence_band_eV": 1.57, "below_conduction_band_eV": 0.71}, {"charges": "+1/-1", "above_valence_band_eV": 1.71, "below_conduction_band_eV": 0.56}]}, "structure": {"cell": {"a": 15.784, "b": 4.097, "c": 16.79, "beta": 101.04}, "sites": [["La", "4i", 0.0165, 0, 0.1673], ["La", "4i", 0.0778, 0, 0.5933], ["La", "4i", 0.2667, 0, 0.2064], ["La", "4i", 0.3592, 0, 0.5859], ["La", "4i", 0.3756, 0, 0.9755], ["O", "4i", 0.1379, 0, 0.0964], ["O", "4i", 0.4966, 0, 0.0857], ["N", "4i", 0.0728, 0, 0.4504], ["S", "4i", 0.1785, 0, 0.9005], ["S", "4i", 0.2869, 0, 0.4058], ["S", "4i", 0.3424, 0, 0.7567], ["S", "4i", 0.453, 0, 0.2836]], "relaxed_in": "r²SCAN", "starting_structure": "a calculated one from the Materials Project"}, "ground_state": {"method": "r²SCAN", "program": "our DFT code", "energy_above_hull_meV_per_atom": 3, "magnetic_order": "none"}, "notes_on_the_results": {"notes": ["VASP then ran HSE06 on five of the defect's structures and on the perfect cell, with the atoms held. Those are the states that were stable in r²SCAN or might become so, and the hybrid hasn't tested any other charge. The valence-band top is the perfect cell's highest level, moved by r²SCAN's step from its k-point to the true top, and the gap of 2.3 eV is HSE06's by our DFT code.", "As the Fermi level rises through the gap, the defect's charge goes from +3 to +2, then +1, then −1. (+3/+2) lies 1.32 eV above the valence-band top and 0.95 eV below the conduction-band bottom. (+2/+1) lies 1.57 eV above the valence-band top and 0.71 eV below the conduction-band bottom. (+1/−1) lies 1.71 eV above the valence-band top and 0.56 eV below the conduction-band bottom. It takes more than one electron at once (negative U), and there the charge 0 lies 0.22 eV higher.", "Counting from the valence-band top, the study from r²SCAN's energies, in the same gap, has (+3/+2) at 1.23 eV; (+2/+1) at 1.47 eV; (+1/−1) at 1.61 eV.", "At a charge of −1, it has 4 La at 2.37 to 2.45 Å, where N had 4 La at 2.35 to 2.44 Å. At a charge of +1, it has 1 N at 1.40 Å and 2 La at 2.39 Å, where N had 4 La at 2.35 to 2.44 Å, and lies 1.2 Å off the site, and one N atom has moved 0.9 Å towards the defect's site. At a charge of +2, with one unpaired electron and 46% of the atoms' spin on one N and one C, it has 1 N at 1.34 Å and 2 La at 2.45 Å, where N had 4 La at 2.35 to 2.44 Å, and lies 0.9 Å off the site, and one N atom has moved 1.2 Å towards the defect's site. At a charge of +3, it has 1 N at 1.30 Å and 2 La at 2.51 Å, where N had 4 La at 2.35 to 2.44 Å, and lies 0.8 Å off the site, and one N atom has moved 1.0 Å towards the defect's site.", "At a charge of +3 at least one starting structure didn't settle, or rearranged the whole cell, and is left out. Much of the conduction-band bottom lies on La, whose 4f levels r²SCAN misplaces, so the defect's levels are less sure than usual.", "No charge more positive than +3 was calculated, though it may reach one, so a level may be missing. Only the nearest neighbours are listed, so longer bonds may be left out."]}, "run_times": {"this_property": ["Our DFT code, r²SCAN single point (24 atoms, 24 k-points): 19 s on 4 vCPUs (Intel Xeon).", "Our DFT code, HSE06 single point with band energies (24 atoms, 24 k-points, bands at 3 k-points): 4.4 min on 32 vCPUs (Intel Xeon).", "Our DFT code, r²SCAN single point with band energies (24 atoms, 40 k-points, bands at 4 k-points): 13 s on 16 vCPUs (Intel Xeon).", "Our DFT code, r²SCAN DFPT Γ-point phonons, permittivity and Born charges with their ground state (24 atoms, 40 k-points, 160-point k-mesh for the field's response in a reduced basis): 66 min on 16 vCPUs (AMD EPYC).", "pydefect, finite-size charge corrections, 19 runs: 1 to 3 s each on 4 vCPUs, summing to 33 s.", "Its runs, timed or not, include those on the perfect crystal, and the semilocal search for the defect's structures."]}}